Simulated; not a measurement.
{"formula": "Cs4PbO4", "space_group": "P2_1/c", "property": "relaxed structure and formation energy", "method": {"name": "r²SCAN+rVV10", "program": "our DFT code"}, "notes": ["The values with spin–orbit coupling rest on a further run, with no atom moved. All the others leave it out. In our tests on six compounds, our DFT code and VASP differed by 0.01 eV per atom on average in the coupling's effect on the formation energy.", "The hull is built from a list of measured and predicted phases of these elements, in the same method. Most of those were relaxed by a learned potential and then loosely by DFT, which in a few left the potential's cell as it was.", "Without spin–orbit coupling, which lowers free atoms of Tl, Pb, Bi and Po, the cohesive energy is too high.", "A label such as Cs1 counts that element's sites, in the structure's order.", "The formation energy is relative to bcc Cs, fcc Pb and O₂ molecules.", "The gap in r²SCAN+rVV10 is typically 20 to 30% too narrow, by our tests."], "values": {"formation_energy_eV_per_atom": -1.426, "energy_above_hull_meV_per_atom": 0, "cohesive_energy_eV_per_atom": 3.38, "band_gap_eV": 2.28, "gap_is_direct": true, "least_direct_gap_eV": 2.28, "density_g_per_cm3": 5.71, "volume_Å3_per_atom": 25.96, "magnetic_order": "none", "formation_energy_with_spin_orbit_eV_per_atom": -1.408, "band_gap_with_spin_orbit_eV": 2.29, "least_direct_gap_with_spin_orbit_eV": 2.29, "dimensions_of_bonding": 3, "is_polar": false, "nearest_neighbours_Å": {"Pb–O": 2.08, "Cs–O": 2.79}, "neighbours": {"Cs1": "5 O at 2.95 to 3.19 Å [distorted CsO₅ trigonal bipyramid]", "Cs2": "5 O at 2.79 to 3.35 Å [distorted CsO₅ square pyramid]", "Cs3": "4 O at 2.91 to 2.95 Å [CsO₄, with angles of 84 to 132°]", "Cs4": "6 O at 3.02 to 3.52 Å", "Pb": "4 O (1 at 2.08, 2 at 2.09 and 1 at 2.10 Å) [PbO₄ tetrahedron, angles 103 to 115°]", "O1, O2 and O4": "1 Pb at 2.09 to 2.10 Å and 5 Cs at 2.79 to 3.35 Å", "O3": "1 Pb at 2.08 Å and 5 Cs at 2.92 to 3.52 Å"}, "shortest_distances_of_other_pairs_Å": {"Cs–Pb": 3.75, "Cs–Cs": 3.76}, "lowest_mixture_of_other_formulas": [{"formula": "Cs4PbO3", "space_group": "P-1", "share_of_atoms": 0.444, "formation_energy_eV_per_atom": -1.383, "structure_is_by_analogy": true}, {"formula": "Cs2PbO3", "space_group": "Cmcm", "share_of_atoms": 0.333, "formation_energy_eV_per_atom": -1.424, "structure_is_from": "the Materials Project"}, {"formula": "Cs2O2", "space_group": "Immm", "share_of_atoms": 0.222, "formation_energy_eV_per_atom": -1.225, "structure_is_from": "the Materials Project"}], "energy_above_that_mixture_meV_per_atom": -64}, "measured": ["The calculation began from the structure of COD 1528722 (Zeitschrift für anorganische und allgemeine Chemie 471, 64, 1980).", "Measured: volume 26.64 Å³/atom (diffraction)."], "structure": {"cell": {"a": 7.188, "b": 19.762, "c": 7.1, "beta": 112.11}, "sites": [["Cs", "4e", 0.1475, 0.0831, 0.2171], ["Cs", "4e", 0.2033, 0.2167, 0.6779], ["Cs", "4e", 0.2865, 0.0156, 0.7478], ["Cs", "4e", 0.3193, 0.6883, 0.3287], ["Pb", "4e", 0.2432, 0.623, 0.8051], ["O", "4e", 0.0654, 0.6945, 0.5968], ["O", "4e", 0.076, 0.5942, -0.0221], ["O", "4e", 0.2827, 0.5481, 0.6177], ["O", "4e", 0.4894, 0.1666, 0.4999]], "relaxed_in": "r²SCAN+rVV10", "before_relaxation": {"source": "a measured one from the Crystallography Open Database", "space_group": "P2_1/c", "cell": {"a": 7.224, "b": 20.041, "c": 7.178, "beta": 112.67}, "sites": [["Cs", "4e", 0.1547, 0.0814, 0.218], ["Cs", "4e", 0.2037, 0.2152, 0.6843], ["Cs", "4e", 0.2862, 0.0145, 0.7466], ["Cs", "4e", 0.3149, 0.6881, 0.3206], ["Pb", "4e", 0.2443, 0.624, 0.8003], ["O", "4e", 0.0518, 0.6931, 0.5953], ["O", "4e", 0.1172, 0.5967, 0.0008], ["O", "4e", 0.2822, 0.5523, 0.6204], ["O", "4e", 0.4577, 0.1597, 0.4704]]}}, "notes_on_the_results": {"notes": ["DFT reaches this structure both by itself and after a learned potential has taken the relaxation's first steps. No distortion of lower symmetry was looked for, except any that an order of spins or orbitals brings, so the crystal may be unstable against one.", "Another structure of this formula, one built by analogy with a form of K₄PbO₄, in space group P-1, lies 2 meV per atom above the crystal, which counts as a tie, and has nearly the same volume.", "No moments survive from a start with parallel spins.", "The band gap is direct, at Γ."], "on_the_method": {"known_error": "On compounds with a large volume per atom in our tests, it missed measured formation enthalpies by 0.06 eV per atom and volumes by 1.7% on average. Its competing phases and elements may have used any of our builds. Put on one zero, their energies agreed within 0.13 meV per atom in nine of ten, but about one magnetic run in fifty ended in another state."}}, "run_times": {"relaxation_and_ground_state": ["The learned potential PET-MAD, first guess at the structure, which DFT may not use (36 atoms): 11 s on 4 vCPUs (Intel Xeon).", "Our DFT code, r²SCAN+rVV10 single point, 4 runs (36 atoms): from 9 s (9 k-points) to 24 s (60 k-points) on 16 vCPUs, summing to 68 s.", "Our DFT code, r²SCAN+rVV10 relaxation, 2 runs (36 atoms, 5 steps): 15 s (12 k-points) and 16 s (9 k-points) on 16 vCPUs (AMD EPYC).", "Our DFT code, r²SCAN+rVV10 single point with band energies, 2 runs (36 atoms, 12 k-points): 13 s (bands at 5 k-points) and 30 s (bands at 42 k-points) on 16 vCPUs (AMD EPYC).", "Our DFT code, r²SCAN+rVV10+SOC single point with band energies (36 atoms, 9 k-points, bands at 12 k-points): 31 s on 16 vCPUs (AMD EPYC).", "Together these used 47 vCPU-minutes."]}}